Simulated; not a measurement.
{"formula": "NaScGa2Cl6", "space_group": "P2_1/c", "property": "Bader charges", "method": {"name": "r²SCAN+rVV10, with Bader's analysis of the density", "program": "our DFT code", "known_error": "In our tests on over 100 crystals, our DFT code's and VASP's mean charges of an element differed by 0.01 e in the median, and by about 0.3 e at most, in perchlorates, where our DFT code's match a calculation with all the electrons."}, "notes": ["A Bader charge is not an oxidation state: in a salt it's usually smaller, and in an alloy it also counts how the atoms share the space.", "Our own script averages the atoms' charges, and gives any maximum of the density on a bond between two like atoms of a non-metal or metalloid to those atoms.", "The remaining notes are on the crystal's structure and ground state.", "The gap of a halide in r²SCAN+rVV10 is typically 25 to 35% too narrow, by our tests."], "values": {"mean_charges_e": {"Na": 0.89, "Sc": 2.02, "Ga": 0.77, "Cl": -0.74}, "mean_basin_volumes_Å3": {"Na": 9.0, "Sc": 9.6, "Ga": 22.8, "Cl": 30.3}}, "structure": {"cell": {"a": 6.719, "b": 7.386, "c": 11.764, "beta": 122.63}, "sites": [["Na", "2a", 0, 0, 0], ["Sc", "2d", 0.5, 0, 0.5], ["Ga", "4e", 0.2156, 0.0787, 0.7392], ["Cl", "4e", 0.145, 0.1722, 0.4548], ["Cl", "4e", 0.2776, 0.7108, 0.4437], ["Cl", "4e", 0.3786, 0.0338, 0.2599]], "relaxed_in": "r²SCAN+rVV10", "starting_structure": "a calculated one from the Alexandria database"}, "ground_state": {"method": "r²SCAN+rVV10", "program": "our DFT code", "energy_above_hull_meV_per_atom": 85, "magnetic_order": "none"}, "run_times": {"this_property": ["Our DFT code, r²SCAN+rVV10 single point with Bader charges (20 atoms, 90 k-points): 34 s on 16 vCPUs (Intel Xeon)."]}}